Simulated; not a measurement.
{"series": "The Σ37 (610)[001] symmetric tilt boundary in fcc crystals", "what_changes": "the crystal", "about": "These values are gathered from the members' own records, and the series may have further members that aren't given here. A pair of members is compared in the methods that have both. The methods disagree on it if two put it in opposite orders, each by more than any stated margin, and it's otherwise too close to tell if one is within that margin. Signs are counted likewise. A percentage is null where the mean size is within the margin. Agreement between methods doesn't show that they're right.", "quantities": [{"quantity": "the boundary's energy, in J/m²", "methods_and_checks": [{"for": ["Ag", "Al", "Au", "Cu", "Ir", "Rh"], "about": "DFT at 0 K in the DFT code, on the lowest form that a search with potentials found, but for any that was set aside. r²SCAN relaxed it, and PBEsol and RPBE are single points, scaled to their own bulk volumes. The parted faces keep the boundary's repeat, with no larger reconstruction, and may keep part of the boundary. This sort missed its lab check, of clean boundaries in metals. The median of three of our higher-energy boundaries stood for a polycrystal. The energies were measured hot, and ours are at 0 K. Works of separation are unchecked."}, {"for": ["Pd", "Pt"], "about": "DFT at 0 K in the DFT code, on the lowest form that a search with potentials found, but for any that was set aside. The parted faces keep the boundary's repeat, with no larger reconstruction, and may keep part of the boundary. This sort missed its lab check, of clean boundaries in metals. The median of three of our higher-energy boundaries stood for a polycrystal. The energies were measured hot, and ours are at 0 K. Works of separation are unchecked."}], "members": [{"member": "Ag", "r²SCAN": 0.528, "PBEsol": 0.631, "RPBE": 0.418}, {"member": "Al", "r²SCAN": 0.658, "PBEsol": 0.561, "RPBE": 0.498}, {"member": "Au", "note": "Few or none of the search's random starts led straight to this form, so a lower one may well exist.", "r²SCAN": 0.378, "PBEsol": 0.535, "RPBE": 0.312}, {"member": "Cu", "r²SCAN": 0.888, "PBEsol": 0.93, "RPBE": 0.728}, {"member": "Ir", "r²SCAN": 1.894, "PBEsol": 2.046, "RPBE": 1.726}, {"member": "Pd"}, {"member": "Pt"}, {"member": "Rh", "r²SCAN": 1.553, "PBEsol": 1.714, "RPBE": 1.397}]}, {"quantity": "the work of separation, in J/m²", "methods_and_checks": [{"for": ["Ag", "Al", "Au", "Cu", "Ir", "Rh"], "about": "DFT at 0 K in the DFT code, on the lowest form that a search with potentials found, but for any that was set aside. r²SCAN relaxed it, and PBEsol and RPBE are single points, scaled to their own bulk volumes. The parted faces keep the boundary's repeat, with no larger reconstruction, and may keep part of the boundary. This sort missed its lab check, of clean boundaries in metals. The median of three of our higher-energy boundaries stood for a polycrystal. The energies were measured hot, and ours are at 0 K. Works of separation are unchecked."}, {"for": ["Pd", "Pt"], "about": "DFT at 0 K in the DFT code, on the lowest form that a search with potentials found, but for any that was set aside. The parted faces keep the boundary's repeat, with no larger reconstruction, and may keep part of the boundary. This sort missed its lab check, of clean boundaries in metals. The median of three of our higher-energy boundaries stood for a polycrystal. The energies were measured hot, and ours are at 0 K. Works of separation are unchecked."}], "members": [{"member": "Ag", "r²SCAN": 1.59, "PBEsol": 1.73, "RPBE": 0.9}, {"member": "Al", "r²SCAN": 1.62, "PBEsol": 1.75, "RPBE": 1.32}, {"member": "Au", "note": "Few or none of the search's random starts led straight to this form, so a lower one may well exist.", "r²SCAN": 1.71, "PBEsol": 1.94, "RPBE": 0.99}, {"member": "Cu", "r²SCAN": 2.81, "PBEsol": 2.95, "RPBE": 1.95}, {"member": "Ir", "r²SCAN": 4.65, "PBEsol": 4.87, "RPBE": 3.76}, {"member": "Pd"}, {"member": "Pt"}, {"member": "Rh", "r²SCAN": 3.96, "PBEsol": 4.23, "RPBE": 3.08}]}, {"quantity": "the excess volume, in Å³/Å²", "methods_and_checks": [{"for": ["Ag", "Al", "Au", "Cu", "Ir", "Rh"], "about": "DFT at 0 K in the DFT code, on the lowest form that a search with potentials found, but for any that was set aside. r²SCAN relaxed it, and PBEsol and RPBE are single points, scaled to their own bulk volumes. The parted faces keep the boundary's repeat, with no larger reconstruction, and may keep part of the boundary. This sort missed its lab check, of clean boundaries in metals. The median of three of our higher-energy boundaries stood for a polycrystal. The energies were measured hot, and ours are at 0 K. Works of separation are unchecked."}, {"for": ["Pd", "Pt"], "about": "DFT at 0 K in the DFT code, on the lowest form that a search with potentials found, but for any that was set aside. The parted faces keep the boundary's repeat, with no larger reconstruction, and may keep part of the boundary. This sort missed its lab check, of clean boundaries in metals. The median of three of our higher-energy boundaries stood for a polycrystal. The energies were measured hot, and ours are at 0 K. Works of separation are unchecked."}], "members": [{"member": "Ag", "r²SCAN": 0.26}, {"member": "Al", "r²SCAN": 0.36}, {"member": "Au", "note": "Few or none of the search's random starts led straight to this form, so a lower one may well exist.", "r²SCAN": 0.35}, {"member": "Cu", "r²SCAN": 0.18}, {"member": "Ir", "r²SCAN": 0.37}, {"member": "Pd"}, {"member": "Pt"}, {"member": "Rh", "r²SCAN": 0.3}]}]}